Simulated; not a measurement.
{"material": "amorphous SiO₂/largely crystalline HfO₂ with an oxide layer of 50% W and 50% Zr", "family": "dipole layers between amorphous silica and largely crystalline hafnia", "design": {"dopant": "W", "codopant": "Zr", "share": 50}, "added_cations_1e14_per_cm2": {"W": 3.63, "Zr": 3.63}, "method": "Learned potentials made this structure. NEP89 quenched the two films, and PET-MAD relaxed them, and then, with every mass set to 25 u, melted the middle of the stack at 5000 K, held it at 3200 K for 4.5 ps, cooled it to 1400 K in 9 ps and then to 100 K, and relaxed it. r²SCAN at 500 eV (PAW, Γ point, dipole correction) then relaxed it for up to 12 steps, towards 0.12 eV/Å. Atoms tagged 0 stayed where the potentials put them, and those tagged 2 moved as one body. The undoped stacks' and crystalline oxides' values were calculated beforehand in the DFT code, with the same PAW files. A threshold shift is the vacuum step of a blank, which is the same stack with a layer of HfO₂, less this stack's.", "check_against_measurements": "This method missed its check: for six elements, differences between mean shifts were 0.32 V off, where 0.25 was allowed and predicting no change gives 0.44. That supports a large change's direction, and not its size. The other quantities are unchecked. No measured shift was compared for W. No measured shift was compared for Zr.", "limits": "There is no silicon channel, gate metal or fixed charge, and the layer was put at the interface by hand. The potentials have no explicit long-range electrostatics. PET-MAD's energies favour large dipoles more than r²SCAN's do, so it probably exaggerates differences between layers. The slab's free faces can set its gap. The melt's height is fixed by an assumed volume for each oxide, which the added thickness mostly repeats.", "note": "This is one small glass. Its step scatters from glass to glass by 0.6 to 1.2 V, depending on the layer, so only the mean of many is a prediction. A state's shares are as the DFT code divides it among the atoms, and another division would give other shares.", "zero_of_the_shifts": "The blank only adds HfO₂ to HfO₂, which should shift nothing, yet its vacuum step lies 0.26 ± 0.05 V from that of the stack with no layer, for an unknown cause. So the zero of these shifts is unsure by about that much, and those from the blank were mostly more negative than the measured ones. This layer's mean shift is negative from the blank and positive from the stack with no layer, so the calculation doesn't show which way it moves a threshold.", "threshold_shift_of_all_cells_V": {"mean": -0.053, "standard_error": 0.065, "cells": 128, "mean_from_the_stack_with_no_layer": 0.211}, "r2SCAN": {"vacuum_step_hafnia_less_silica_eV": -1.55, "slab_gap_eV": 2.664, "highest_filled_state_shares": {"Si": 0.0, "O": 0.95, "Hf": 0.03, "W": 0.0, "Zr": 0.02}, "lowest_empty_state_shares": {"Si": 0.01, "O": 0.38, "Hf": 0.02, "W": 0.57, "Zr": 0.02}, "threshold_shift_V": -0.291, "largest_force_left_eV_per_angstrom": 0.175, "dopants": {"W": {"effective_coordination_number": 4.84, "oxygen_bond_angstrom": 1.859, "share_of_its_oxygens_on_Si": 0.16, "share_of_its_oxygens_on_Hf": 0.37}, "Zr": {"effective_coordination_number": 5.12, "oxygen_bond_angstrom": 2.086, "share_of_its_oxygens_on_Si": 0.3, "share_of_its_oxygens_on_Hf": 0.35}}, "Si_O_Si_bridges": 44, "oxygens_on_one_Si": 8, "O_O_bonds": 0}, "structure_from_the_learned_potentials": {"cell_angstrom": [10.5, 10.5, 30.0], "elements": "Si O O O O Si Si O O O Si O Si O O Si Si O Si Si O O O O O O O Si O O Si O O O O O O O Si O Si Si O O Si O Si O O O O Si O O O O Si O O O Si O O Si O O Si O O Si Si Si O O O O Hf O O Hf Hf O O O O O Hf O O O O O Hf O O O Hf O O O O O O Hf O O Hf Hf Hf O O O O O Hf O O Hf Hf Hf O O Hf O O Hf O O O O Hf Hf O O Hf O Hf O Hf Hf O Hf Hf O O O O O O W Zr O O Zr O O O Zr Zr O O O O O O O O W W O O W", "tags": "1111101001001000110101010100110100111100100110101001001000011110010110111121112112111211121211222122111121221212211111122222212121221122221222221111111111111111111111111111", "positions_angstrom": [[5.643, 5.599, 12.447], [6.328, 6.672, 11.433], [2.811, 8.198, 12.051], [1.49, 1.996, 11.605], [5.526, 4.031, 12.035], [1.683, 9.349, 5.943], [9.143, 6.907, 9.639], [3.358, 4.165, 8.539], [4.925, 0.256, 5.701], [8.228, 8.075, 10.3], [9.61, 0.079, 6.128], [5.833, 0.377, 8.168], [6.579, 2.783, 12.246], [0.012, 7.313, 8.82], [5.95, 8.423, 5.371], [5.747, 9.278, 8.437], [8.62, 2.521, 9.989], [3.461, 1.862, 9.868], [7.364, 8.308, 6.215], [5.974, 10.264, 13.22], [2.105, 6.207, 7.786], [10.45, 3.851, 12.263], [8.967, 1.576, 5.949], [10.412, 1.409, 13.656], [4.511, 8.769, 7.492], [5.68, 8.814, 9.968], [7.072, 8.589, 7.799], [4.584, 9.181, 5.898], [9.476, 1.598, 11.066], [3.236, 0.15, 11.748], [1.116, 0.447, 8.248], [6.604, 10.235, 14.702], [8.209, 4.13, 6.64], [3.106, 8.949, 5.22], [1.879, 9.763, 13.951], [1.599, 5.951, 12.417], [7.22, 2.688, 10.764], [6.796, 9.244, 12.246], [8.014, 2.541, 6.872], [8.266, 6.064, 8.54], [7.748, 10.147, 15.807], [0.682, 6.831, 7.415], [0.907, 7.991, 6.336], [9.571, 3.806, 9.804], [6.771, 8.187, 11.015], [1.533, 2.036, 8.233], [0.012, 2.154, 12.229], [8.243, 2.182, 8.443], [1.389, 4.868, 9.971], [2.145, 10.183, 7.255], [6.48, 2.259, 6.464], [2.386, 1.003, 10.727], [10.131, 0.107, 7.685], [10.202, 5.732, 6.759], [1.756, 4.056, 15.328], [7.892, 6.78, 6.046], [8.597, 5.654, 6.99], [3.987, 2.076, 7.273], [8.492, 9.428, 5.808], [9.673, 6.063, 10.926], [0.016, 4.68, 10.796], [3.384, 6.382, 10.254], [7.567, 3.323, 13.422], [5.31, 1.259, 6.905], [0.48, 10.253, 5.249], [5.978, 1.306, 12.659], [3.064, 2.584, 8.471], [1.435, 0.042, 9.787], [4.147, 6.074, 12.761], [2.675, 5.5, 9.106], [2.951, 6.63, 11.834], [3.073, 9.536, 12.89], [9.314, 2.521, 18.963], [7.339, 2.701, 20.806], [2.006, 9.288, 22.966], [7.262, 0.12, 21.134], [7.364, 9.308, 19.138], [5.939, 3.513, 15.664], [9.005, 9.288, 22.965], [3.627, 9.399, 18.868], [1.985, 6.791, 20.688], [3.757, 8.962, 24.779], [3.64, 7.983, 20.667], [3.646, 2.764, 20.832], [6.447, 0.672, 18.907], [2.002, 1.316, 22.765], [0.233, 4.068, 19.506], [0.161, 5.408, 21.144], [3.768, 5.478, 21.11], [5.506, 4.037, 22.965], [7.577, 1.159, 16.484], [9.006, 4.04, 22.968], [5.438, 6.987, 20.626], [7.328, 7.93, 20.678], [3.755, 1.269, 24.719], [0.254, 6.522, 24.729], [3.757, 10.401, 23.248], [3.321, 8.629, 16.992], [7.256, 6.52, 24.724], [2.007, 4.04, 22.963], [1.874, 0.036, 19.137], [1.884, 7.93, 18.869], [3.898, 0.208, 20.86], [5.582, 1.46, 20.642], [0.258, 3.71, 24.778], [6.498, 5.689, 13.834], [5.505, 7.816, 24.355], [0.255, 10.403, 23.249], [7.122, 4.218, 19.515], [7.254, 3.71, 24.78], [0.261, 0.109, 21.1], [0.255, 8.964, 24.778], [9.003, 1.316, 22.768], [5.379, 2.932, 19.114], [3.722, 4.239, 19.442], [1.91, 5.221, 19.412], [5.486, 5.464, 19.245], [9.027, 1.354, 20.671], [9.001, 6.71, 20.607], [9.005, 7.816, 24.355], [9.007, 6.568, 22.771], [3.757, 6.52, 24.727], [5.505, 2.565, 24.354], [5.503, 1.315, 22.768], [0.255, 1.27, 24.721], [2.052, 1.46, 20.6], [7.254, 8.962, 24.779], [4.256, 0.527, 17.754], [5.503, 6.563, 22.771], [7.605, 9.038, 16.997], [9.006, 2.565, 24.354], [2.005, 7.817, 24.358], [9.854, 6.713, 14.709], [7.257, 5.471, 21.149], [0.256, 5.155, 23.256], [5.507, 9.287, 22.963], [3.756, 5.154, 23.253], [7.256, 1.269, 24.725], [0.257, 9.284, 19.306], [7.256, 5.152, 23.253], [2.004, 6.568, 22.774], [2.006, 2.565, 24.351], [7.257, 10.403, 23.251], [3.755, 3.711, 24.778], [0.452, 8.97, 16.776], [2.171, 6.924, 15.106], [3.773, 3.247, 17.105], [3.25, 5.889, 17.453], [10.026, 1.109, 16.664], [9.054, 2.536, 17.068], [0.464, 0.017, 15.092], [9.112, 7.89, 18.756], [0.222, 7.934, 20.814], [5.614, 1.849, 17.377], [4.535, 9.609, 13.56], [0.465, 6.413, 17.141], [9.099, 10.449, 19.187], [9.421, 7.626, 16.509], [0.899, 5.662, 14.251], [1.992, 2.801, 18.807], [8.95, 5.145, 19.232], [0.215, 3.597, 17.323], [0.332, 2.64, 20.899], [7.723, 5.767, 16.171], [5.479, 8.499, 19.071], [9.106, 9.605, 15.076], [1.942, 1.39, 16.048], [2.03, 2.975, 16.766], [7.252, 4.473, 15.026], [7.403, 3.272, 17.674], [8.908, 3.526, 15.513], [2.205, 7.179, 16.942]]}, "structure_after_r2SCAN": {"cell_angstrom": [10.5, 10.5, 30.0], "elements": "Si O O O O Si Si O O O Si O Si O O Si Si O Si Si O O O O O O O Si O O Si O O O O O O O Si O Si Si O O Si O Si O O O O Si O O O O Si O O O Si O O Si O O Si O O Si Si Si O O O O Hf O O Hf Hf O O O O O Hf O O O O O Hf O O O Hf O O O O O O Hf O O Hf Hf Hf O O O O O Hf O O Hf Hf Hf O O Hf O O Hf O O O O Hf Hf O O Hf O Hf O Hf Hf O Hf Hf O O O O O O W Zr O O Zr O O O Zr Zr O O O O O O O O W W O O W", "tags": "1111101001001000110101010100110100111100100110101001001000011110010110111121112112111211121211222122111121221212211111122222212121221122221222221111111111111111111111111111", "positions_angstrom": [[5.705, 5.754, 12.5], [6.452, 6.814, 11.519], [2.933, 8.32, 11.781], [1.421, 2.207, 11.324], [5.546, 4.202, 12.038], [1.683, 9.349, 5.943], [9.14, 6.932, 9.617], [3.358, 4.165, 8.539], [4.925, 0.256, 5.701], [8.283, 8.158, 10.232], [9.61, 0.079, 6.128], [5.833, 0.377, 8.168], [6.597, 2.958, 12.178], [0.012, 7.313, 8.82], [5.95, 8.423, 5.371], [5.747, 9.278, 8.437], [8.6, 2.6, 9.964], [3.507, 1.834, 9.834], [7.364, 8.308, 6.215], [6.078, 10.412, 13.07], [2.105, 6.207, 7.786], [10.482, 3.962, 12.26], [8.967, 1.576, 5.949], [10.613, 1.455, 13.522], [4.511, 8.769, 7.492], [5.696, 8.839, 9.977], [7.072, 8.589, 7.799], [4.584, 9.181, 5.898], [9.385, 1.696, 11.106], [3.112, 0.373, 11.868], [1.116, 0.447, 8.248], [6.681, 10.413, 14.572], [8.209, 4.13, 6.64], [3.106, 8.949, 5.22], [2.055, 9.592, 13.904], [1.67, 6.039, 12.246], [7.185, 2.875, 10.679], [6.987, 9.458, 12.122], [8.014, 2.541, 6.872], [8.266, 6.064, 8.54], [7.971, 10.252, 15.502], [0.682, 6.831, 7.415], [0.907, 7.991, 6.336], [9.6, 3.842, 9.781], [6.862, 8.297, 10.993], [1.533, 2.036, 8.233], [0.034, 2.261, 12.144], [8.243, 2.182, 8.443], [1.377, 4.916, 9.933], [2.145, 10.183, 7.255], [6.48, 2.259, 6.464], [2.354, 1.08, 10.682], [10.131, 0.107, 7.685], [10.202, 5.732, 6.759], [1.995, 4.046, 14.991], [7.892, 6.78, 6.046], [8.597, 5.654, 6.99], [3.987, 2.076, 7.273], [8.492, 9.428, 5.808], [9.644, 6.1, 10.919], [0.02, 4.746, 10.765], [3.484, 6.354, 10.197], [7.671, 3.493, 13.292], [5.31, 1.259, 6.905], [0.48, 10.253, 5.249], [6.009, 1.476, 12.586], [3.064, 2.584, 8.471], [1.445, 0.041, 9.787], [4.213, 6.27, 12.743], [2.675, 5.5, 9.106], [3.04, 6.728, 11.737], [3.183, 9.559, 12.765], [9.321, 2.706, 18.544], [7.613, 2.723, 20.427], [2.329, 9.303, 22.499], [7.572, 0.13, 20.667], [7.647, 9.363, 18.787], [5.998, 3.504, 15.318], [9.327, 9.303, 22.498], [3.919, 9.37, 18.4], [2.289, 6.793, 20.213], [4.079, 8.977, 24.312], [3.936, 7.984, 20.189], [3.981, 2.755, 20.293], [6.724, 0.713, 18.458], [2.324, 1.33, 22.298], [0.541, 4.109, 19.103], [0.513, 5.44, 20.692], [4.098, 5.491, 20.645], [5.828, 4.051, 22.498], [7.93, 1.302, 16.136], [9.329, 4.055, 22.501], [5.751, 6.991, 20.167], [7.614, 7.952, 20.306], [4.077, 1.284, 24.252], [0.577, 6.536, 24.263], [4.08, 10.416, 22.781], [3.571, 8.65, 16.513], [7.578, 6.535, 24.257], [2.329, 4.054, 22.496], [2.191, -0.003, 18.694], [2.172, 7.899, 18.393], [4.196, 0.218, 20.418], [5.873, 1.5, 20.178], [0.581, 3.725, 24.311], [6.544, 5.775, 13.896], [5.828, 7.83, 23.888], [0.577, 10.418, 22.782], [7.514, 4.212, 19.072], [7.577, 3.725, 24.313], [0.574, 0.139, 20.636], [0.577, 8.978, 24.311], [9.326, 1.331, 22.301], [5.781, 2.973, 18.635], [4.099, 4.263, 18.965], [2.252, 5.191, 18.933], [5.834, 5.472, 18.784], [9.321, 1.391, 20.225], [9.305, 6.768, 20.17], [9.327, 7.831, 23.889], [9.329, 6.582, 22.304], [4.079, 6.534, 24.26], [5.827, 2.579, 23.887], [5.826, 1.33, 22.302], [0.578, 1.284, 24.254], [2.34, 1.429, 20.131], [7.576, 8.976, 24.312], [4.527, 0.542, 17.301], [5.826, 6.578, 22.304], [7.832, 9.131, 16.663], [9.328, 2.579, 23.887], [2.327, 7.832, 23.892], [9.935, 6.823, 14.331], [7.572, 5.474, 20.676], [0.578, 5.17, 22.789], [5.829, 9.301, 22.496], [4.079, 5.168, 22.787], [7.579, 1.284, 24.259], [0.533, 9.292, 18.778], [7.578, 5.167, 22.786], [2.327, 6.582, 22.307], [2.328, 2.58, 23.884], [7.579, 10.418, 22.785], [4.078, 3.726, 24.312], [0.566, 9.072, 16.542], [2.323, 6.932, 14.671], [4.003, 3.29, 16.834], [3.563, 5.92, 16.934], [10.364, 1.259, 16.385], [9.355, 2.699, 16.634], [0.668, 0.006, 14.904], [9.327, 7.931, 18.375], [0.539, 7.953, 20.328], [5.847, 1.86, 16.911], [4.688, 9.642, 13.324], [0.69, 6.456, 16.628], [9.405, 10.519, 18.737], [9.505, 7.595, 16.134], [0.916, 5.627, 14.03], [2.147, 2.714, 18.4], [9.302, 5.232, 18.803], [0.484, 3.705, 16.966], [0.568, 2.642, 20.434], [7.994, 5.959, 15.964], [5.789, 8.516, 18.644], [9.27, 9.698, 14.716], [2.285, 1.39, 15.675], [2.286, 2.967, 16.41], [7.416, 4.515, 14.965], [7.689, 3.628, 16.983], [9.281, 3.73, 15.09], [2.48, 7.183, 16.474]]}, "run_times": ["melt and quench of 2 cells with the learned potential PET-MAD, 64 runs (172 atoms): 2,809 to 6,011 s each on 4 vCPUs (AMD EPYC, Intel Xeon).", "r²SCAN relaxation, 128 runs (172 atoms): 131 to 934 s each on 16 vCPUs (AMD EPYC, Intel Xeon).", "HSE06 single point, 4 runs (172 atoms): 763 to 1,164 s each on 16 vCPUs (Intel Xeon)."]}